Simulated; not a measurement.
{"what": "The passage of one Ta atom through monolayer 1T-ZrS₂ with no defect.", "series": ["Metals through monolayer 1T-ZrS₂ with no defect (the metal changes)", "Ta through openings in monolayer 1T-ZrS₂ (the opening changes)", "Ta through sheets with no defect (the sheet changes)"], "method": "Plane-wave PAW DFT in our DFT code, with a smooth cutoff about 330 eV, Gaussian smearing of 0.01 eV, a dipole correction and a search for lower electronic states at each minimum and top. Structures, and every value that names no other method, are from r²SCAN+rVV10 on Γ alone, at its own lattice constant. The values of HSE06+rVV10, rev-vdW-DF2, RPBE are single points at those structures, and not their own minima or saddles. HSE06's rVV10 has our DFT code's own fitted damping. RPBE has no dispersion. Each value under energies includes the change that r²SCAN+rVV10 gave on a Γ-centred 3×3 k-mesh. The periodic cell is neutral, with one guest, and the sheet free-standing, with no substrate, metal film or field. Energies are static, with no zero-point or thermal terms, and with collinear spin and no spin–orbit coupling.", "search": "The learned potential PET-MAD-S 1.6 proposed the structures: it dropped the atom on up to ten spots of each face (or of one, where they're alike) and put it at 16 random places in the sheet, all within 2.4 Å of the cell's middle, and relaxed 7 ways through, of which 3 had their minima relaxed in DFT. The minima and tops given here were then relaxed in r²SCAN+rVV10, with every atom free and the cell fixed, the tops by a climbing elastic band. The atom was also dropped on any of the usual sites that those lacked in r²SCAN+rVV10 itself. The path is the lowest over all those hops, which may be joined through copies by symmetry. Hops that looked far lower than the highest weren't climbed. No path was tried on which the atom stays behind in place of one of the sheet's, so a lower route may exist. The landings and the path were chosen on the coarser k-mesh. In choosing the deepest minimum, one more within 0.15 eV of the lowest was also compared on the finer one.", "lab_check": "The barriers are unchecked, as we found no measured one for a metal's passage through a known opening. Against related measurements, mostly on supported sheets or bulk crystals, r²SCAN+rVV10 missed two of our marks. Taking a top under the free atom's energy plus 0.3 eV as passable, it gave 4 of 5 reported outcomes (3 of them inferred with DFT's help), but not the only one that was blocked, Au at bilayer silica. For K on graphene it gave a binding 46% (0.46 eV) stronger, and a height just over 7% lower, than those on graphite, against marks of 25% and 7%. It met our marks on 6 bond lengths in graphene's holes (1.2% off on average; 4 are EXAFS fits of N-doped carbon powders) and on adatoms' sites and magnetism (5 of 6 right, but not Co's site).", "known_errors": "The search can miss a lower path or minimum. A second one, with other random starts and twice the effort, moved 5 of 58 random cases' barriers by over 0.1 eV: one down by 0.4 eV (53%), and four up by 8 to 14%. Another learned potential led DFT to a barrier over 0.1 eV lower in 2 of 27 (by 4 to 5%), and to such a deeper minimum in 1 of 28 (by 7% of its binding). Cells about twice as large moved 10 barriers by 0.05 eV on average (1.5% of their mean, but 45% of the smallest), and their binding energies by up to 7%, though the cases that depend most on the k-mesh weren't among them. In 4 cases VASP, on the same structures, differed by up to 0.02 eV in the barrier (at most 8%) and up to 0.13 eV in the binding energy (29% of that one).", "definitions": "A minimum counts if the guest has pulled none of the sheet's atoms from its place, or else only where no other was found. A landing is the lowest such one that an atom dropped from that side relaxed into, which can lie within the sheet, or at which the proposed paths stopped at over 1.9 Å from the middle on that side, if the way from there has the same top. A barrier is the path's top over that landing, so it leaves out the energy to get away again afterwards. The binding energy is the free atom's and the empty sheet's, less that of the deepest minimum that counts, which needn't lie on the path. A height is over the sheet's middle plane, as that lies about the atom. The solid metal is bcc Ta.", "doubts": ["Some of these results are doubtful; see the notes after them."], "empty_sheet": {"cell": "Zr16S32", "unstrained_lattice_constant_A": 3.678, "faces_are_alike": true, "widest_straight_channel_radius_to_the_nuclei_A": 1.21, "cell_moment_muB": {"r²SCAN+rVV10": 0.0, "HSE06+rVV10": 0.0, "rev-vdW-DF2": 0.0, "RPBE": 0.0}, "highest_filled_and_lowest_empty_level_from_the_upper_vacuum_eV": {"r²SCAN+rVV10": [-6.78, -5.27], "HSE06+rVV10": [-7.12, -5.12]}}, "free_atom_moment_muB": {"r²SCAN+rVV10": 3.0, "HSE06+rVV10": 3.0, "rev-vdW-DF2": 3.0, "RPBE": 3.0}, "energies": {"barrier_from_above_eV": {"r²SCAN+rVV10": 1.94, "HSE06+rVV10": 1.89, "rev-vdW-DF2": 1.73, "RPBE": 1.67}, "binding_energy_eV": {"r²SCAN+rVV10": 5.79, "HSE06+rVV10": 5.67, "rev-vdW-DF2": 6.09, "RPBE": 5.33}, "top_over_the_free_atom_eV": {"r²SCAN+rVV10": -3.85, "HSE06+rVV10": -3.78, "rev-vdW-DF2": -4.36, "RPBE": -3.65}, "deepest_minimum_over_the_solid_metal_eV": {"r²SCAN+rVV10": 2.52}, "top_over_the_solid_metal_eV": {"r²SCAN+rVV10": 4.46}}, "agreement": {"barrier_from_above": "The 4 functionals span 0.27 eV (14% of r²SCAN+rVV10's value), and agree on the sign.", "binding_energy": "The 4 functionals span 0.76 eV (13% of r²SCAN+rVV10's value), and agree on the sign.", "top_over_the_free_atom": "The 4 functionals span 0.71 eV (18% of r²SCAN+rVV10's value), and agree on the sign."}, "rates": {"about": "log₁₀ of the passages a second of an atom at the upper landing, by Arrhenius's law with an assumed, and not calculated, attempt frequency of 10¹³ per second. It leaves out getting away on the far side, and the atom's leaving by easier ways.", "at_100_C": {"r²SCAN+rVV10": -13.2, "HSE06+rVV10": -12.5, "rev-vdW-DF2": -10.4, "RPBE": -9.6, "spread_in_decades": 3.6}, "at_400_C": {"r²SCAN+rVV10": -1.5, "HSE06+rVV10": -1.2, "rev-vdW-DF2": 0.0, "RPBE": 0.5, "spread_in_decades": 2.0}}, "landing_from_above": {"height_A": 2.27, "nearest_neighbours_A": {"S": [2.32, 2.32, 2.33], "Zr": [2.99, 2.99, 3.19]}, "guest_hirshfeld_moment_muB": 0.39, "guest_bader_charge_e": 1.19, "largest_move_of_a_sheet_atom_A": 0.19, "cell_moment_muB": {"r²SCAN+rVV10": 1.0, "HSE06+rVV10": 1.0, "rev-vdW-DF2": 1.0, "RPBE": 1.0}, "highest_filled_and_lowest_empty_level_from_the_upper_vacuum_eV": {"r²SCAN+rVV10": [-5.39, -5.06], "HSE06+rVV10": [-5.57, -4.88]}}, "top_of_the_path": {"height_A": -0.91, "nearest_neighbours_A": {"S": [2.27, 2.43, 2.51, 2.54], "Zr": [2.84, 2.9, 3.19, 3.52]}, "guest_hirshfeld_moment_muB": 0.06, "guest_bader_charge_e": 1.43, "sheet_bonds_opened": ["S–Zr from 2.57 to 3.89 Å", "S–Zr from 2.57 to 3.39 Å", "S–Zr from 2.57 to 4.12 Å"], "largest_move_of_a_sheet_atom_A": 1.09, "cell_moment_muB": {"r²SCAN+rVV10": 1.0, "HSE06+rVV10": 1.0, "rev-vdW-DF2": 1.0, "RPBE": 1.0}, "about_the_moments": "On the finer k-mesh r²SCAN+rVV10 gives the cell 0.33 μB, so these moments, and the splitting of any levels, come partly from the coarser one.", "highest_filled_and_lowest_empty_level_from_the_upper_vacuum_eV": {"r²SCAN+rVV10": [-5.34, -5.15], "HSE06+rVV10": [-5.45, -5.01]}, "energy_of_bending_the_sheet_alone_eV": 5.8}, "path": {"about": "From above to below, in r²SCAN+rVV10, without the finer mesh. Energies count from the landing from above, and the images' include the smearing's entropy.", "steps": [{"minimum_eV": 0.0, "height_A": 2.27, "nearest_neighbours_A": {"S": [2.32, 2.32, 2.33], "Zr": [2.99, 2.99, 3.19]}}, {"hop": "climbed", "top_eV": 1.12, "images_height_A": [2.27, 2.16, 1.93, 2.22, 2.45], "images_eV": [0.0, 0.54, 1.12, 0.8, 0.68], "images_cell_moment_muB": [1.0, 1.0, 1.0, 1.0, 1.0]}, {"minimum_eV": 0.68, "height_A": 2.45, "nearest_neighbours_A": {"S": [2.31, 2.31, 2.31], "Zr": [2.63]}}, {"hop": "a copy of another by symmetry", "top_eV": 0.92, "images_height_A": [2.45, 2.22, 1.99, 1.58, 0.98], "images_eV": [0.68, 0.8, 0.77, 0.92, 0.16], "images_cell_moment_muB": [1.0, 1.0, 1.0, 1.0, 1.0]}, {"minimum_eV": 0.16, "height_A": 0.98, "nearest_neighbours_A": {"S": [2.34, 2.35, 2.4, 2.46], "Zr": [2.7, 3.44, 3.45]}}, {"hop": "climbed", "top_eV": 1.83, "images_height_A": [0.98, 1.15, 0.22, 0.27, -0.25, -0.52, -0.91, -1.27, -1.32], "images_eV": [0.16, 0.32, 0.31, 0.76, 1.62, 1.7, 1.83, 0.58, 0.31], "images_cell_moment_muB": [1.0, 1.0, 1.0, 1.0, 1.0, 1.0, 1.0, 1.0, 1.0]}, {"minimum_eV": 0.31, "height_A": -1.32, "nearest_neighbours_A": {"S": [2.33, 2.33, 2.33, 2.53], "Zr": [2.94, 2.95, 2.95]}}, {"hop": "not climbed, as it looked far lower than the highest"}, {"minimum_eV": 0.0, "height_A": -2.27, "nearest_neighbours_A": {"S": [2.32, 2.32, 2.33], "Zr": [2.99, 2.99, 3.19]}}], "higher_paths_tops_eV": [1.99, 2.31]}, "structures": {"about": "Cartesian positions in Å, from r²SCAN+rVV10, of the guest and of 24 of the sheet's atoms about its way.", "cell": [[14.714, 0.0, 0.0], [-7.357, 12.742, 0.0], [0.0, 0.0, 17.0]], "empty": ["Zr -0.92 1.59 0.00", "S 0.92 0.53 1.44", "S -0.92 -0.53 -1.44", "Zr -2.76 4.78 0.00", "S -0.92 3.72 1.44", "S -2.76 2.65 -1.44", "Zr 0.92 -1.59 0.00", "S 2.76 -2.65 1.44", "S 0.92 -3.72 -1.44", "Zr 2.76 1.59 0.00", "S 2.76 -0.53 -1.44", "Zr 0.92 4.78 0.00", "S 2.76 3.72 1.44", "S 0.92 2.65 -1.44", "S -6.44 0.53 1.44", "S -4.60 -2.65 1.44", "Zr -4.60 1.59 0.00", "S -2.76 0.53 1.44", "S -4.60 -0.53 -1.44", "S -4.60 3.72 1.44", "Zr -0.92 -4.78 0.00", "Zr -2.76 -1.59 0.00", "S -0.92 -2.65 1.44", "S -2.76 -3.72 -1.44"], "landing_from_above": ["Ta -0.88 -0.51 2.19", "Zr -0.92 1.50 -0.02", "S 1.06 0.61 1.54", "S -0.90 -0.52 -1.60", "Zr -2.74 4.76 -0.01", "S -0.92 3.66 1.44", "S -2.76 2.66 -1.44", "Zr 0.84 -1.55 -0.02", "S 2.71 -2.63 1.44", "S 0.92 -3.72 -1.44", "Zr 2.77 1.60 -0.08", "S 2.77 -0.53 -1.47", "Zr 0.91 4.74 0.00", "S 2.77 3.71 1.44", "S 0.92 2.66 -1.47", "S -6.43 0.54 1.44", "S -4.54 -2.62 1.41", "Zr -4.63 1.63 -0.05", "S -2.84 0.54 1.54", "S -4.61 -0.52 -1.46", "S -4.59 3.70 1.46", "Zr -0.90 -4.82 -0.05", "Zr -2.75 -1.59 -0.15", "S -0.95 -2.73 1.54", "S -2.75 -3.73 -1.46"], "top_of_the_path": ["Ta -2.12 0.19 -1.04", "Zr -0.61 2.53 -0.46", "S 0.48 0.59 0.61", "S -0.64 -0.81 -2.45", "Zr -2.84 4.90 0.31", "S -0.89 3.87 1.58", "S -2.92 2.54 -1.42", "Zr 0.84 -1.64 -0.51", "S 2.65 -2.57 1.14", "S 0.79 -3.94 -1.58", "Zr 2.76 1.60 -0.39", "S 2.84 -0.57 -1.74", "Zr 1.05 4.95 0.11", "S 2.73 3.53 1.38", "S 1.32 3.07 -1.85", "S -6.55 0.49 1.57", "S -4.92 -2.79 1.86", "Zr -4.69 1.57 0.26", "S -2.64 0.57 1.41", "S -4.39 -0.67 -1.11", "S -4.65 3.72 1.64", "Zr -0.95 -4.84 0.14", "Zr -2.86 -1.87 0.86", "S -0.61 -2.67 1.49", "S -2.79 -3.58 -1.04"]}, "notes_on_the_results": {"doubts": ["The finer k-mesh moved r²SCAN+rVV10's binding energy from 6.21 to 5.79 eV, so it probably depends on the cell's size too."]}, "run_times": ["relaxation with r²SCAN+rVV10 in our DFT code (3 atoms): 7 s on 8 vCPUs (AMD EPYC).", "starting structures, relaxed by the learned potential PET-MAD-S 1.6 (48 atoms): 31 s on 4 vCPUs (AMD EPYC).", "r²SCAN+rVV10 relaxations in our DFT code, with searches for lower electronic states, 24 runs (48 to 49 atoms): 28 to 437 s each on 16 vCPUs (AMD EPYC, Intel Xeon).", "a search for resting places and paths, by the learned potential PET-MAD-S 1.6 (49 atoms): 858 s on 8 vCPUs (AMD EPYC).", "r²SCAN+rVV10 climbing elastic band in our DFT code, with a search for lower electronic states at its top, 11 runs (49 atoms): 321 to 1,723 s each on 16 vCPUs (AMD EPYC, Intel Xeon).", "single points in our DFT code, with searches for lower electronic states, by r²SCAN+rVV10, rev-vdW-DF2, RPBE, 5 runs (1 to 49 atoms): 50 to 565 s each on 16 vCPUs (AMD EPYC, AMD EPYC 9755).", "HSE06+rVV10 single point in our DFT code, started from r²SCAN+rVV10's, with searches for lower electronic states (49 atoms): 27 s on one H100.", "HSE06+rVV10 single point in our DFT code, started from r²SCAN+rVV10's, with searches for lower electronic states (49 atoms): 252 s on 16 vCPUs (Intel Xeon).", "single points in our DFT code, with searches for lower electronic states, by r²SCAN+rVV10 (48 atoms): 85 s on 16 vCPUs (AMD EPYC).", "HSE06+rVV10 single point in our DFT code, started from r²SCAN+rVV10's, with searches for lower electronic states, 2 runs (1 to 48 atoms): 14 to 26 s each on one H200.", "r²SCAN+rVV10 relaxation of the solid metal in our DFT code (1 atoms): 18 s on 8 vCPUs (AMD EPYC)."]}